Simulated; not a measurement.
{"formula": "Sr4BiS2", "space_group": "Cmcm", "property": "orbital make-up of the electronic states", "method": {"name": "r²SCAN+rVV10, with Löwdin's projections of the states", "program": "our DFT code", "known_error": "In our tests on 61 crystals, our DFT code and VASP agreed within 0.05 eV on a centre and 1 point on a share nine times in ten, but another choice of orbitals often changes a share by 10 to 60% of itself, and typically moves a centre by 0.1 eV, or by 0.3 for an early metal's d and 0.7 for a metal's p."}, "notes": ["Our DFT code projects the states on free atoms' orbitals, made orthogonal by Löwdin's method, and our own script averages over energy, so counts and shares are approximate.", "A shell's centre is the mean energy of the middle 80% of its filled states, over all its element's atoms, and its marks are the means around their 10% and 90% points. Its count includes its share of the bonds, so a formally empty shell has one too.", "Energies are from the valence-band top, and states are counted down to −17 eV. A shell may have gaps between its marks, so its centre is a mean and needn't be a level. Weight in a distant band can pull a mark far out, and the centre too.", "The shares of the highest filled and the lowest empty state are means over any states that are degenerate with them. Those within 0.3 eV can differ, since a flatter band nearby can outweigh that state.", "The rest of the states lies in shells that aren't named, such as most elements' outer s, or in no orbital, as between the atoms. Most metals' empty p shells aren't projected on, so their neighbours' counts and shares take in part of that weight.", "The empty d shell of Sr is projected on for the shares, and not for the counts.", "The d shell of Sr is wide enough to take in part of the neighbours' states, so its weight in the filled states can be too high.", "These states are calculated without spin–orbit coupling, which would split Bi 6p.", "The remaining notes are on the crystal's structure and ground state.", "Without spin–orbit coupling, the gap in r²SCAN+rVV10 of a compound of Pb, Bi or Po can be far wider than the real one, as it is in PbTe and Bi₂Te₃.", "r²SCAN+rVV10 can choose the wrong magnetic order, or give one to a crystal that really has none."], "caution": "The crystal's structure or ground state is in some doubt; see the notes after the results.", "structure": {"cell": {"a": 4.479, "b": 14.139, "c": 14.53}, "sites": [["Sr", "4a", 0, 0, 0], ["Sr", "4c", 0, 0.4372, 0.25], ["Sr", "8f", 0, 0.2665, 0.6197], ["Bi", "4c", 0, 0.1121, 0.25], ["S", "8f", 0, 0.3671, 0.0554]], "relaxed_in": "r²SCAN+rVV10", "starting_structure": "a calculated one from the Alexandria database"}, "values": {"filled_shells": {"Bi 6s": {"electrons_per_atom": 1.8, "centre_eV": -10.26, "lower_mark_eV": -10.4, "upper_mark_eV": -9.9}, "Bi 6p": {"electrons_per_atom": 4.9, "centre_eV": -1.72, "lower_mark_eV": -2.3, "upper_mark_eV": -0.8}, "S 3p": {"electrons_per_atom": 5.4, "centre_eV": -3.81, "lower_mark_eV": -4.4, "upper_mark_eV": -3.2}}, "shares_within_0.3_eV_of_the_valence_band_top_percent": {"Sr 4d": 63, "Bi 6p": 8, "S 3p": 4, "Bi 6s": 1, "the rest": 24}, "shares_within_0.3_eV_of_the_conduction_band_bottom_percent": {"Sr 4d": 83, "Bi 6p": 2, "S 3p": 2, "Bi 6s": 1, "the rest": 12}, "shares_of_the_highest_filled_state_percent": {"Sr 4d": 61, "Bi 6p": 9, "S 3p": 4, "the rest": 25}, "shares_of_the_lowest_empty_state_percent": {"Sr 4d": 84, "Bi 6s": 1, "the rest": 14}}, "ground_state": {"method": "r²SCAN+rVV10", "program": "our DFT code", "energy_above_hull_meV_per_atom": 68, "magnetic_order": "antiferromagnetic"}, "notes_on_the_results": {"notes": ["The remaining notes are on the crystal's structure and ground state.", "The ground state's band edges weren't searched for again with spin–orbit coupling, so its gap with that may be too wide."]}, "run_times": {"this_property": ["Our DFT code, r²SCAN+rVV10 single point with density of states, 2 runs (28 atoms, 63 k-points, 208-point k-mesh for the density of states, spin-polarised): 2.5 to 2.6 min each on 16 vCPUs (AMD EPYC).", "Of these, the runs added for the analysis of the shells (methods run: r²SCAN+rVV10) used 42 vCPU-minutes.", "Of these, the runs added for the analysis of the band edges (methods run: r²SCAN+rVV10) used 40 vCPU-minutes.", "A calculation may also rest on runs that weren't added for it."]}}